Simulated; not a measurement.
{"formula": "VNiP2", "space_group": "Pnma", "property": "relaxed structure and formation energy", "method": {"name": "r²SCAN", "program": "dft", "known_error": "On compounds other than oxides and halides in our tests, it missed measured formation enthalpies by 0.06 eV per atom and volumes by 1.6% on average. Its competing phases and elements may have used any of our builds. Put on one zero, their energies agreed within 0.13 meV per atom in nine of ten, but about one magnetic run in fifty ended in another state."}, "notes": ["A learned potential took the relaxation's first steps, and DFT finished it. No distortion of lower symmetry was looked for, except any that an order of spins or orbitals brings, so the crystal may be unstable against one.", "The hull is built from a list of measured and predicted phases of these elements, in the same method. Most of those were relaxed by a learned potential and then loosely by DFT, which in a few left the potential's cell as it was.", "In our tests the cohesive energies of 22 transition metals missed by 0.4 eV per atom on average, and a compound carries its elements' errors in proportion.", "The states at the Fermi level are averaged over about 0.1 eV.", "A label such as P1 counts that element's sites, in the structure's order.", "The formation energy is relative to bcc V, ferromagnetic fcc Ni and black P (measured enthalpies usually start from red P or else from white P, which lies higher).", "Our list of phases has no other structure of this formula, so none was compared."], "structure": {"cell": {"a": 5.202, "b": 3.204, "c": 11.737}, "sites": [["V", "4c", 0.0117, 0.25, 0.1693], ["Ni", "4c", 0.0104, 0.25, 0.4126], ["P", "4c", 0.1524, 0.25, 0.6983], ["P", "4c", 0.1799, 0.25, 0.9634]], "relaxed_in": "r²SCAN", "before_relaxation": {"source": "a calculated one from the Alexandria database", "space_group": "Pnma", "cell": {"a": 5.23, "b": 3.227, "c": 11.765}, "sites": [["V", "4c", 0.0126, 0.25, 0.169], ["Ni", "4c", 0.0123, 0.25, 0.4119], ["P", "4c", 0.1529, 0.25, 0.6991], ["P", "4c", 0.1786, 0.25, 0.9637]]}}, "values": {"formation_energy_eV_per_atom": -0.704, "energy_above_hull_meV_per_atom": 5, "cohesive_energy_eV_per_atom": 4.73, "band_gap_eV": 0.0, "states_at_fermi_level_per_eV_per_atom": 0.32, "unenhanced_sommerfeld_coefficient_mJ_per_K2_per_mol_of_atoms": 0.76, "density_g_per_cm3": 5.83, "volume_Å3_per_atom": 12.23, "magnetic_order": "none", "dimensions_of_bonding": 3, "is_polar": false, "nearest_neighbours_Å": {"Ni–P": 2.23, "V–P": 2.39}, "neighbours": {"V": "7 P at 2.39 to 2.57 Å, 3 Ni (1 at 2.77, 1 at 2.78 and 1 at 2.86 Å) and 4 V (2 at 3.20 and 2 at 3.22 Å)", "Ni": "5 P (2 at 2.23, 1 at 2.25 and 2 at 2.35 Å), 2 Ni at 2.60 Å and 3 V (1 at 2.77, 1 at 2.78 and 1 at 2.86 Å)", "P1": "2 Ni at 2.23 Å and 4 V (2 at 2.39 and 2 at 2.40 Å)", "P2": "3 Ni (1 at 2.25 and 2 at 2.35 Å), 3 V (2 at 2.45 and 1 at 2.57 Å) and 2 P at 2.61 Å"}, "lowest_mixture_of_other_formulas": [{"formula": "V2Ni3P3", "space_group": "Amm2", "share_of_atoms": 0.4, "formation_energy_eV_per_atom": -0.756, "structure_is_from": "our own calculations"}, {"formula": "VP", "space_group": "P6_3/mmc", "share_of_atoms": 0.3, "formation_energy_eV_per_atom": -0.918, "structure_is_from": "the Materials Project"}, {"formula": "NiP2", "space_group": "Pnnm", "share_of_atoms": 0.3, "formation_energy_eV_per_atom": -0.436, "structure_is_by_analogy": true}], "energy_above_that_mixture_meV_per_atom": 5}, "notes_on_the_results": {"notes": ["Through its 7 P, V shares faces with 2 V and 1 Ni, edges with 4 V and 2 Ni, and corners with 4 V and 10 Ni. Through its 5 P, Ni shares a face with 1 V, edges with 2 V and 4 Ni, and corners with 10 V.", "The NiP₂ in the mixture lies 20 meV per atom below a measured form, which is in space group C2/c (COD 1526196).", "The relaxed crystal is itself among the listed phases, one built by analogy with a form of TaNiP₂.", "No lower state came from starting with parallel or opposed spins."]}, "run_times": {"relaxation_and_ground_state": ["The learned potential PET-OMat, first guess at the structure, which DFT may not use (16 atoms): 9 s on 4 vCPUs (AMD EPYC).", "r²SCAN single point, 2 runs (16 atoms): 13 s (240 k-points, light settings) and 15 s (48 k-points, spin-polarised) on 4 vCPUs (AMD EPYC).", "r²SCAN single point, 9 runs: from 9 s (16 atoms, 240 k-points, spin-polarised, light settings) to 38 s (32 atoms, 120 k-points, spin-polarised, light settings) on 16 vCPUs (AMD EPYC), summing to 2.5 min.", "r²SCAN relaxation (16 atoms, 216 k-points, 6 steps): 11 s on 16 vCPUs (AMD EPYC).", "r²SCAN single point with band energies (16 atoms, 240 k-points, bands at 208 k-points): 16 s on 16 vCPUs (AMD EPYC).", "Together these used 50 vCPU-minutes."]}}